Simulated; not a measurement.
{"formula": "CsEuHgTe3", "space_group": "Cmcm", "property": "magnetic ground state among collinear orders", "method": {"name": "r²SCAN+rVV10", "program": "dft", "known_error": "On compounds whose moments are Eu's in our tests, it told rightly whether a magnet has a net moment or is an antiferromagnet in 40 of 65, gave a net moment to 25 of the 51 antiferromagnets, and gave moments to all 6 that have no magnetic order. Its competing phases and elements may have used any of our builds. Put on one zero, their energies agreed within 0.13 meV per atom in nine of ten, but about one magnetic run in fifty ended in another state."}, "notes": ["The moments are spins alone, and a site's is that within a sphere whose radius is about 0.4 of its atom's shortest bond.", "A label such as Te1 counts that element's sites, in the structure's order.", "The values with spin–orbit coupling rest on a further run, with no atom moved and the spins started along c. All the others leave it out.", "r²SCAN puts Eu's filled 4f levels too high, which narrows the gap of a compound of divalent Eu or closes it, and its volume can be 5% too small."], "caution": "Some of these results are doubtful; see the notes after them.", "values": {"magnetic_order": "antiferromagnetic", "kind_of_order_is_decided_in_this_method": false, "net_moment_μB_per_formula_unit": 0.0, "site_moments_μB": {"Eu": [6.59, -6.59], "Te1": [0.08, -0.08], "Te2": [0.12, -0.12]}, "with_spin_orbit": {"sizes_of_spin_moments_μB": {"Eu": 6.57}}, "without_it_on_the_same_k_points": {"sizes_of_spin_moments_μB": {"Eu": 6.59}}, "list_of_orders": [{"order": "spins opposed in none of the Eu–Eu pairs at 4.53 Å, half at 5.98 Å and all at 8.65 Å", "energy_meV_per_magnetic_atom": -3.6}, {"order": "the ground state's order (spins opposed in none of the Eu–Eu pairs at 4.53 Å, none at 5.98 Å and all at 8.65 Å)", "energy_meV_per_magnetic_atom": -3.4}, {"order": "spins opposed in none of the Eu–Eu pairs at 4.53 Å, half at 5.98 Å and none at 8.65 Å", "energy_meV_per_magnetic_atom": -3.3}, {"order": "spins opposed in none of the Eu–Eu pairs at 4.53 Å, all at 5.98 Å and none at 8.65 Å", "energy_meV_per_magnetic_atom": -0.5}, {"order": "parallel spins", "energy_meV_per_magnetic_atom": 0}]}, "structure": {"cell": {"a": 4.543, "b": 16.658, "c": 11.971}, "sites": [["Cs", "4c", 0, 0.2527, 0.25], ["Eu", "4a", 0, 0, 0], ["Hg", "4c", 0, 0.5461, 0.25], ["Te", "4c", 0, 0.9362, 0.25], ["Te", "8f", 0, 0.37, 0.5477]], "relaxed_in": "r²SCAN+rVV10", "starting_structure": "a calculated one, made by putting other elements into a structure from the Materials Project or the Crystallography Open Database and relaxing it with the learned potential PET-OMat"}, "ground_state": {"method": "r²SCAN+rVV10", "program": "dft", "energy_above_hull_meV_per_atom": 15}, "notes_on_the_results": {"notes": ["By their coarse meshes of k-points, the list's energies can be several meV off.", "The magnetic order is undecided, since the lowest states are too close to rank with confidence. One of them has a net moment of 6.1 μB per formula unit, and the values are for another. Spins are parallel out to 7.51 Å, and opposed in all of the Eu–Eu pairs at 8.63 Å and in none at 9.09 Å. The spins form alternating (010) layers, 8.3 Å apart. The pairs that Te bridges at over 140° are Eu–Te–Eu at 5.99 Å (141°), all parallel.", "This is the lowest state found from ten collinear starts. The list's distances and energies, per Eu, are from rougher runs with fewer k-points, on the structure relaxed from parallel spins. With the two compared states relaxed and with the full k-points, this state lies 3.6 meV per Eu below parallel spins. The order that is lowest in the list ends 0.1 meV per Eu above this one. The list leaves out further states, from −0.4 up.", "r²SCAN+rVV10 can choose the wrong magnetic order in a metal."]}}